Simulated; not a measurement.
{"material": "amorphous Zr₀.₇Mg₀.₃O₁.₇ on 4H-SiC", "family": "amorphous insulators on GaN and silicon carbide", "design": {"channel": "4H-SiC", "host": "Zr", "guest": "Mg", "share": 0.3, "nitrogen": 0}, "what": "one periodic stack of amorphous Zr₀.₇Mg₀.₃O₁.₇ and 4H-SiC(0001), with two interfaces", "formula": "Mg11Zr26C120H24O75Si120", "method": "Quenched from the melt with the learned potential PET-MAD, and partly relaxed in r²SCAN with the channel's inner planes held. The barriers use this stack's line-up, HSE06 edges for the channel, and dielectric-dependent PBE0 edges for the vibrating glass. The channel is two mirrored halves, whose backs are capped with hydrogen and face each other across a gap.", "check_against_measurements": {"summary": "Barriers for holes were compared with 18 photoemission values from three groups, mostly of simple oxides on GaN. A change of insulator within one group's values was 0.63 eV off, against 1.03 eV for predicting no change, but among the metal oxides alone it was hardly better than predicting no change. Barriers for electrons failed the same check (1.6 eV off, no better than no change), and oxynitrides, the interface's own dipole and the other properties are unchecked.", "properties": {"barrier for holes": {"bar": "missed, with an error in a change of 0.63 eV, where 0.5 was allowed and predicting no change gives 1.03", "least_change_taken_as_resolved": "0.65 eV"}}, "failed": {"barrier for electrons": "an error in a change of 1.63 eV, against a bar of 0.50 and 1.60 for predicting no change"}}, "known_limit": "Against 12 measured cases on GaN and SiC, ten of this method's conduction edges were within about 0.8 eV, as often high as low. MgO's was about 3 eV too low, and that of an oxide of Al and Ti 1.5 eV too high. So a change in the barrier for electrons between insulators was no better than predicting none.", "caveats": ["By our own rule, a cell is partly crystallised if its cations' strongest Bragg peak is over half a perfect crystal's. Glassy ones have 0.15 to 0.4 of it, and some lie between.", "The hybrid's gaps of these glasses can miss those of real films by about 2 eV either way. Silica's is 9.9 eV against a measured 8.9 (Afanas'ev and Stesmans, 2000), and MgO's barriers on GaN are 2.3 eV for holes and 0.1 for electrons, against a measured 1.2 and 2.8 (Supardan and colleagues, 2019)."], "quench_ps": 13.8, "partly_crystallised": false, "strongest_bragg_peak_of_the_cations": 0.223, "barriers_ev": {"electrons": 0.128, "holes": 2.453}, "r2scan_gap_at_one_k_point_ev": 2.742, "largest_force_left_ev_angstrom": 0.1, "structure_from_learned_potential": {"lattice_angstrom": [[9.228, 5.328, 0.0], [-9.228, 5.328, 0.0], [0.0, 0.0, 43.788]], "sites_fractional": [["Si", 0.9939, 0.4954, 0.6271], ["Si", 0.1633, 0.8321, 0.626], ["Si", 0.9967, 0.0003, 0.6241], ["Si", 0.1594, 0.3284, 0.6271], ["Si", 0.3303, 0.6632, 0.6269], ["Si", 0.3291, 0.1656, 0.6258], ["Si", 0.4941, 0.498, 0.6264], ["Si", 0.6645, 0.8314, 0.6255], ["Si", 0.4954, 0.9964, 0.6266], ["Si", 0.6653, 0.3342, 0.6259], ["Si", 0.8323, 0.6666, 0.6265], ["Si", 0.8277, 0.163, 0.6253], ["C", 0.163, 0.6634, 0.6129], ["C", 0.3306, 0.9993, 0.6121], ["C", 0.1644, 0.1668, 0.6113], ["C", 0.3271, 0.4958, 0.6123], ["C", 0.4967, 0.8304, 0.6117], ["C", 0.4972, 0.3323, 0.6119], ["C", 0.6634, 0.6639, 0.6122], ["C", 0.8289, 0.9977, 0.6108], ["C", 0.6617, 0.1651, 0.6121], ["C", 0.8316, 0.4998, 0.6118], ["C", 0.9976, 0.8326, 0.6112], ["C", 0.9964, 0.3312, 0.6118], ["Si", 0.1659, 0.6658, 0.569], ["Si", 0.333, 0.0, 0.5686], ["Si", 0.1666, 0.1672, 0.5683], ["Si", 0.332, 0.4991, 0.5688], ["Si", 0.4993, 0.8327, 0.5686], ["Si", 0.4996, 0.3332, 0.5686], ["Si", 0.666, 0.666, 0.5687], ["Si", 0.8323, 0.9995, 0.568], ["Si", 0.6656, 0.1664, 0.5687], ["Si", 0.8332, 0.5, 0.5686], ["Si", 0.9996, 0.8329, 0.5683], ["Si", 0.9998, 0.3333, 0.5686], ["C", 0.1667, 0.5, 0.5541], ["C", 0.3333, 0.8333, 0.5541], ["C", 0.1667, 1.0, 0.5541], ["C", 0.3333, 0.3333, 0.5541], ["C", 0.5, 0.6667, 0.5541], ["C", 0.5, 0.1667, 0.5541], ["C", 0.6667, 0.5, 0.5541], ["C", 0.8333, 0.8333, 0.5541], ["C", 0.6667, 1.0, 0.5541], ["C", 0.8333, 0.3333, 0.5541], ["C", 0.0, 0.6667, 0.5541], ["C", 0.0, 0.1667, 0.5541], ["Si", 0.1667, 0.5, 0.5108], ["Si", 0.3333, 0.8333, 0.5108], ["Si", 0.1667, 1.0, 0.5108], ["Si", 0.3333, 0.3333, 0.5108], ["Si", 0.5, 0.6667, 0.5108], ["Si", 0.5, 0.1667, 0.5108], ["Si", 0.6667, 0.5, 0.5108], ["Si", 0.8333, 0.8333, 0.5108], ["Si", 0.6667, 1.0, 0.5108], ["Si", 0.8333, 0.3333, 0.5108], ["Si", 0.0, 0.6667, 0.5108], ["Si", 0.0, 0.1667, 0.5108], ["C", 0.1667, 0.6667, 0.4964], ["C", 0.3333, 0.0, 0.4964], ["C", 0.1667, 0.1667, 0.4964], ["C", 0.3333, 0.5, 0.4964], ["C", 0.5, 0.8333, 0.4964], ["C", 0.5, 0.3333, 0.4964], ["C", 0.6667, 0.6667, 0.4964], ["C", 0.8333, 0.0, 0.4964], ["C", 0.6667, 0.1667, 0.4964], ["C", 0.8333, 0.5, 0.4964], ["C", 0.0, 0.8333, 0.4964], ["C", 0.0, 0.3333, 0.4964], ["Si", 0.1667, 0.6667, 0.4533], ["Si", 0.3333, 0.0, 0.4533], ["Si", 0.1667, 0.1667, 0.4533], ["Si", 0.3333, 0.5, 0.4533], ["Si", 0.5, 0.8333, 0.4533], ["Si", 0.5, 0.3333, 0.4533], ["Si", 0.6667, 0.6667, 0.4533], ["Si", 0.8333, 0.0, 0.4533], ["Si", 0.6667, 0.1667, 0.4533], ["Si", 0.8333, 0.5, 0.4533], ["Si", 0.0, 0.8333, 0.4533], ["Si", 0.0, 0.3333, 0.4533], ["C", 1.0, 0.5, 0.4391], ["C", 0.1667, 0.8333, 0.4391], ["C", 0.0, 0.0, 0.4391], ["C", 0.1667, 0.3333, 0.4391], ["C", 0.3333, 0.6667, 0.4391], ["C", 0.3333, 0.1667, 0.4391], ["C", 0.5, 0.5, 0.4391], ["C", 0.6667, 0.8333, 0.4391], ["C", 0.5, 1.0, 0.4391], ["C", 0.6667, 0.3333, 0.4391], ["C", 0.8333, 0.6667, 0.4391], ["C", 0.8333, 0.1667, 0.4391], ["Si", 1.0, 0.5, 0.3958], ["Si", 0.1667, 0.8333, 0.3958], ["Si", 0.0, 0.0, 0.3958], ["Si", 0.1667, 0.3333, 0.3958], ["Si", 0.3333, 0.6667, 0.3958], ["Si", 0.3333, 0.1667, 0.3958], ["Si", 0.5, 0.5, 0.3958], ["Si", 0.6667, 0.8333, 0.3958], ["Si", 0.5, 1.0, 0.3958], ["Si", 0.6667, 0.3333, 0.3958], ["Si", 0.8333, 0.6667, 0.3958], ["Si", 0.8333, 0.1667, 0.3958], ["C", 0.1667, 0.6667, 0.3814], ["C", 0.3333, 0.0, 0.3814], ["C", 0.1667, 0.1667, 0.3814], ["C", 0.3333, 0.5, 0.3814], ["C", 0.5, 0.8333, 0.3814], ["C", 0.5, 0.3333, 0.3814], ["C", 0.6667, 0.6667, 0.3814], ["C", 0.8333, 0.0, 0.3814], ["C", 0.6667, 0.1667, 0.3814], ["C", 0.8333, 0.5, 0.3814], ["C", 0.0, 0.8333, 0.3814], ["C", 0.0, 0.3333, 0.3814], ["H", 0.1667, 0.6667, 0.357], ["H", 0.3333, 0.0, 0.357], ["H", 0.1667, 0.1667, 0.357], ["H", 0.3333, 0.5, 0.357], ["H", 0.5, 0.8333, 0.357], ["H", 0.5, 0.3333, 0.357], ["H", 0.6667, 0.6667, 0.357], ["H", 0.8333, 0.0, 0.357], ["H", 0.6667, 0.1667, 0.357], ["H", 0.8333, 0.5, 0.357], ["H", 0.0, 0.8333, 0.357], ["H", 0.0, 0.3333, 0.357], ["Si", 0.0057, 0.5056, 0.9997], ["Si", 0.171, 0.8405, 0.0001], ["Si", 0.9981, 0.9994, 0.9992], ["Si", 0.1658, 0.3331, 0.0013], ["Si", 0.3336, 0.6677, 0.999], ["Si", 0.3366, 0.1744, 0.0007], ["Si", 0.4999, 0.504, 0.0026], ["Si", 0.6682, 0.8344, 0.9994], ["Si", 0.5015, 0.0071, 0.9976], ["Si", 0.6686, 0.34, 0.9999], ["Si", 0.839, 0.6697, 0.0005], ["Si", 0.8341, 0.1697, 0.9987], ["C", 0.1703, 0.6727, 0.0141], ["C", 0.3367, 0.0059, 0.0139], ["C", 0.1658, 0.1663, 0.0141], ["C", 0.3319, 0.5019, 0.0151], ["C", 0.5009, 0.8375, 0.0121], ["C", 0.5024, 0.3377, 0.0153], ["C", 0.6703, 0.6696, 0.0147], ["C", 0.8336, 0.0026, 0.0139], ["C", 0.6677, 0.1707, 0.0132], ["C", 0.8371, 0.5027, 0.0141], ["C", 0.0033, 0.8371, 0.0144], ["C", 0.0002, 0.3361, 0.0141], ["Si", 0.1674, 0.6678, 0.0573], ["Si", 0.3341, 0.0008, 0.0572], ["Si", 0.1661, 0.1661, 0.0575], ["Si", 0.3327, 0.5005, 0.0579], ["Si", 0.5001, 0.8345, 0.0565], ["Si", 0.5005, 0.3337, 0.058], ["Si", 0.6677, 0.6675, 0.0576], ["Si", 0.8333, 0.0005, 0.0571], ["Si", 0.6667, 0.167, 0.0568], ["Si", 0.834, 0.5003, 0.0574], ["Si", 0.0007, 0.8341, 0.0575], ["Si", 0.9996, 0.3337, 0.0573], ["C", 0.1667, 0.5, 0.0718], ["C", 0.3333, 0.8333, 0.0718], ["C", 0.1667, 1.0, 0.0718], ["C", 0.3333, 0.3333, 0.0718], ["C", 0.5, 0.6667, 0.0718], ["C", 0.5, 0.1667, 0.0718], ["C", 0.6667, 0.5, 0.0718], ["C", 0.8333, 0.8333, 0.0718], ["C", 0.6667, 1.0, 0.0718], ["C", 0.8333, 0.3333, 0.0718], ["C", 0.0, 0.6667, 0.0718], ["C", 0.0, 0.1667, 0.0718], ["Si", 0.1667, 0.5, 0.115], ["Si", 0.3333, 0.8333, 0.115], ["Si", 0.1667, 1.0, 0.115], ["Si", 0.3333, 0.3333, 0.115], ["Si", 0.5, 0.6667, 0.115], ["Si", 0.5, 0.1667, 0.115], ["Si", 0.6667, 0.5, 0.115], ["Si", 0.8333, 0.8333, 0.115], ["Si", 0.6667, 1.0, 0.115], ["Si", 0.8333, 0.3333, 0.115], ["Si", 0.0, 0.6667, 0.115], ["Si", 0.0, 0.1667, 0.115], ["C", 0.1667, 0.6667, 0.1294], ["C", 0.3333, 0.0, 0.1294], ["C", 0.1667, 0.1667, 0.1294], ["C", 0.3333, 0.5, 0.1294], ["C", 0.5, 0.8333, 0.1294], ["C", 0.5, 0.3333, 0.1294], ["C", 0.6667, 0.6667, 0.1294], ["C", 0.8333, 0.0, 0.1294], ["C", 0.6667, 0.1667, 0.1294], ["C", 0.8333, 0.5, 0.1294], ["C", 0.0, 0.8333, 0.1294], ["C", 0.0, 0.3333, 0.1294], ["Si", 0.1667, 0.6667, 0.1725], ["Si", 0.3333, 0.0, 0.1725], ["Si", 0.1667, 0.1667, 0.1725], ["Si", 0.3333, 0.5, 0.1725], ["Si", 0.5, 0.8333, 0.1725], ["Si", 0.5, 0.3333, 0.1725], ["Si", 0.6667, 0.6667, 0.1725], ["Si", 0.8333, 0.0, 0.1725], ["Si", 0.6667, 0.1667, 0.1725], ["Si", 0.8333, 0.5, 0.1725], ["Si", 0.0, 0.8333, 0.1725], ["Si", 0.0, 0.3333, 0.1725], ["C", 1.0, 0.5, 0.1868], ["C", 0.1667, 0.8333, 0.1868], ["C", 0.0, 0.0, 0.1868], ["C", 0.1667, 0.3333, 0.1868], ["C", 0.3333, 0.6667, 0.1868], ["C", 0.3333, 0.1667, 0.1868], ["C", 0.5, 0.5, 0.1868], ["C", 0.6667, 0.8333, 0.1868], ["C", 0.5, 1.0, 0.1868], ["C", 0.6667, 0.3333, 0.1868], ["C", 0.8333, 0.6667, 0.1868], ["C", 0.8333, 0.1667, 0.1868], ["Si", 1.0, 0.5, 0.23], ["Si", 0.1667, 0.8333, 0.23], ["Si", 0.0, 0.0, 0.23], ["Si", 0.1667, 0.3333, 0.23], ["Si", 0.3333, 0.6667, 0.23], ["Si", 0.3333, 0.1667, 0.23], ["Si", 0.5, 0.5, 0.23], ["Si", 0.6667, 0.8333, 0.23], ["Si", 0.5, 1.0, 0.23], ["Si", 0.6667, 0.3333, 0.23], ["Si", 0.8333, 0.6667, 0.23], ["Si", 0.8333, 0.1667, 0.23], ["C", 0.1667, 0.6667, 0.2444], ["C", 0.3333, 0.0, 0.2444], ["C", 0.1667, 0.1667, 0.2444], ["C", 0.3333, 0.5, 0.2444], ["C", 0.5, 0.8333, 0.2444], ["C", 0.5, 0.3333, 0.2444], ["C", 0.6667, 0.6667, 0.2444], ["C", 0.8333, 0.0, 0.2444], ["C", 0.6667, 0.1667, 0.2444], ["C", 0.8333, 0.5, 0.2444], ["C", 0.0, 0.8333, 0.2444], ["C", 0.0, 0.3333, 0.2444], ["H", 0.1667, 0.6667, 0.2688], ["H", 0.3333, 0.0, 0.2688], ["H", 0.1667, 0.1667, 0.2688], ["H", 0.3333, 0.5, 0.2688], ["H", 0.5, 0.8333, 0.2688], ["H", 0.5, 0.3333, 0.2688], ["H", 0.6667, 0.6667, 0.2688], ["H", 0.8333, 0.0, 0.2688], ["H", 0.6667, 0.1667, 0.2688], ["H", 0.8333, 0.5, 0.2688], ["H", 0.0, 0.8333, 0.2688], ["H", 0.0, 0.3333, 0.2688], ["O", 0.8569, 0.9819, 0.9062], ["O", 0.0773, 0.5371, 0.8434], ["O", 0.8268, 0.1643, 0.6622], ["Zr", 0.25, 0.4793, 0.9321], ["O", 0.4553, 0.6495, 0.7228], ["O", 0.7426, 0.8807, 0.8392], ["O", 0.6638, 0.3489, 0.9621], ["Zr", 0.5054, 0.3426, 0.6904], ["O", 0.9754, 0.4783, 0.6647], ["O", 0.0645, 0.362, 0.7893], ["O", 0.0007, 0.6386, 0.7232], ["O", 0.9221, 0.7273, 0.845], ["Zr", 0.0467, 0.1931, 0.815], ["O", 0.9097, 0.5106, 0.9056], ["O", 0.181, 0.8543, 0.9617], ["O", 0.2665, 0.175, 0.7883], ["O", 0.8382, 0.6729, 0.6637], ["O", 0.3415, 0.6597, 0.6645], ["O", 0.479, 0.488, 0.664], ["Zr", 0.6032, 0.6205, 0.7467], ["O", 0.9832, 0.9896, 0.9615], ["Zr", 0.8908, 0.842, 0.8107], ["Zr", 0.5991, 0.2396, 0.8631], ["O", 0.6228, 0.9983, 0.7205], ["O", 0.3641, 0.6021, 0.8544], ["Zr", 0.2301, 0.9771, 0.8027], ["Mg", 0.3054, 0.4887, 0.6936], ["O", 0.7762, 0.4226, 0.8543], ["O", 0.1924, 0.6008, 0.9031], ["Mg", 0.3813, 0.4292, 0.8667], ["Zr", 0.4466, 0.3546, 0.8111], ["O", 0.0484, 0.8311, 0.7869], ["Zr", 0.5598, 0.017, 0.8012], ["O", 0.0782, 0.0202, 0.8347], ["Mg", 0.3604, 0.2257, 0.7482], ["O", 0.2464, 0.8587, 0.9024], ["Zr", 0.1369, 0.117, 0.6964], ["O", 0.379, 0.4228, 0.9101], ["Mg", 0.6831, 0.1935, 0.9386], ["O", 0.6111, 0.073, 0.8453], ["O", 0.5648, 0.2364, 0.8064], ["Zr", 0.7431, 0.0178, 0.8743], ["Zr", 0.6887, 0.325, 0.7636], ["O", 0.4993, 0.0283, 0.9598], ["Zr", 0.1138, 0.9255, 0.8748], ["O", 0.4136, 0.5714, 0.7871], ["Zr", 0.9555, 0.3054, 0.6934], ["O", 0.7242, 0.1538, 0.7732], ["O", 0.3251, 0.1742, 0.6638], ["Zr", 0.7842, 0.0111, 0.7471], ["O", 0.4205, 0.807, 0.8233], ["O", 0.0246, 0.5236, 0.9624], ["O", 0.2486, 0.3508, 0.8295], ["Mg", 0.3886, 0.7362, 0.7564], ["O", 0.1464, 0.3193, 0.6657], ["O", 0.4277, 0.263, 0.854], ["O", 0.8679, 0.4875, 0.7819], ["Zr", 0.5076, 0.8323, 0.6905], ["Zr", 0.2249, 0.534, 0.8129], ["Mg", 0.819, 0.6023, 0.8807], ["O", 0.3205, 0.3187, 0.7144], ["O", 0.9653, 0.1407, 0.7185], ["Zr", 0.8143, 0.8066, 0.9345], ["O", 0.2018, 0.6496, 0.7781], ["O", 0.1327, 0.4559, 0.7192], ["O", 0.7599, 0.206, 0.8947], ["O", 0.389, 0.9835, 0.7753], ["Zr", 0.5471, 0.4155, 0.9325], ["O", 0.3454, 0.1874, 0.963], ["Zr", 0.9683, 0.39, 0.8805], ["O", 0.4899, 0.9786, 0.6638], ["Zr", 0.5547, 0.7116, 0.8202], ["O", 0.2723, 0.0484, 0.7215], ["O", 0.0147, 0.9102, 0.7107], ["O", 0.6683, 0.8316, 0.6636], ["Zr", 0.3327, 0.0415, 0.9323], ["Mg", 0.8357, 0.8321, 0.6867], ["O", 0.6818, 0.5995, 0.911], ["O", 0.5206, 0.2166, 0.9103], ["O", 0.1562, 0.3209, 0.9637], ["Mg", 0.9203, 0.5584, 0.8235], ["O", 0.3359, 0.8217, 0.7201], ["Mg", 0.8402, 0.5261, 0.6914], ["O", 0.9716, 0.782, 0.9063], ["O", 0.5336, 0.8742, 0.8878], ["O", 0.9945, 0.0073, 0.6611], ["O", 0.5413, 0.412, 0.7688], ["O", 0.2051, 0.0813, 0.9041], ["Zr", 0.0718, 0.674, 0.9297], ["O", 0.7439, 0.8215, 0.7287], ["O", 0.9267, 0.2003, 0.8492], ["O", 0.5561, 0.5343, 0.8377], ["Zr", 0.3419, 0.7751, 0.8698], ["O", 0.6651, 0.3478, 0.6638], ["O", 0.4907, 0.5011, 0.9654], ["Zr", 0.0353, 0.5093, 0.7514], ["O", 0.3242, 0.6484, 0.9618], ["O", 0.5918, 0.8657, 0.7778], ["Mg", 0.4537, 0.0297, 0.7289], ["O", 0.6767, 0.8223, 0.9623], ["O", 0.6647, 0.5222, 0.7154], ["Mg", 0.9861, 0.1535, 0.9374], ["O", 0.0667, 0.3203, 0.9083], ["O", 0.5405, 0.2373, 0.7282], ["O", 0.711, 0.7009, 0.789], ["O", 0.9152, 0.0271, 0.7862], ["O", 0.1632, 0.8329, 0.6631], ["O", 0.2589, 0.9088, 0.8449], ["Zr", 0.1506, 0.8309, 0.7074], ["O", 0.8429, 0.3527, 0.7258], ["O", 0.8572, 0.6793, 0.9631], ["O", 0.8332, 0.1719, 0.9613]]}, "structure_after_r2scan": {"lattice_angstrom": [[9.228, 5.328, 0.0], [-9.228, 5.328, 0.0], [0.0, 0.0, 43.788]], "sites_fractional": [["Si", 0.9953, 0.495, 0.6268], ["Si", 0.1645, 0.8314, 0.6258], ["Si", 0.9983, 0.9997, 0.624], ["Si", 0.161, 0.3281, 0.6267], ["Si", 0.3319, 0.6628, 0.6267], ["Si", 0.3304, 0.1646, 0.6256], ["Si", 0.4957, 0.4974, 0.6262], ["Si", 0.6665, 0.8309, 0.6252], ["Si", 0.4968, 0.9956, 0.6266], ["Si", 0.6665, 0.3333, 0.6256], ["Si", 0.8336, 0.6657, 0.6263], ["Si", 0.8292, 0.1625, 0.6252], ["C", 0.1644, 0.6631, 0.6129], ["C", 0.3319, 0.9985, 0.6121], ["C", 0.1657, 0.1662, 0.6112], ["C", 0.3288, 0.4957, 0.6122], ["C", 0.4983, 0.8301, 0.6117], ["C", 0.4983, 0.3317, 0.6118], ["C", 0.6646, 0.6633, 0.6121], ["C", 0.8306, 0.9975, 0.6107], ["C", 0.6629, 0.1643, 0.6121], ["C", 0.8326, 0.4991, 0.6116], ["C", 0.9988, 0.8321, 0.6112], ["C", 0.9975, 0.3306, 0.6117], ["Si", 0.1661, 0.6656, 0.569], ["Si", 0.3332, 0.9998, 0.5687], ["Si", 0.1667, 0.167, 0.5682], ["Si", 0.3322, 0.499, 0.5687], ["Si", 0.4996, 0.8326, 0.5686], ["Si", 0.4997, 0.333, 0.5685], ["Si", 0.6662, 0.6658, 0.5687], ["Si", 0.8326, 0.9994, 0.568], ["Si", 0.6657, 0.1661, 0.5687], ["Si", 0.8334, 0.5, 0.5685], ["Si", 0.9997, 0.8329, 0.5683], ["Si", 0.9999, 0.3331, 0.5686], ["C", 0.1667, 0.5, 0.5541], ["C", 0.3333, 0.8333, 0.5541], ["C", 0.1667, 1.0, 0.5541], ["C", 0.3333, 0.3333, 0.5541], ["C", 0.5, 0.6667, 0.5541], ["C", 0.5, 0.1667, 0.5541], ["C", 0.6667, 0.5, 0.5541], ["C", 0.8333, 0.8333, 0.5541], ["C", 0.6667, 1.0, 0.5541], ["C", 0.8333, 0.3333, 0.5541], ["C", 0.0, 0.6667, 0.5541], ["C", 0.0, 0.1667, 0.5541], ["Si", 0.1667, 0.5, 0.5108], ["Si", 0.3333, 0.8333, 0.5108], ["Si", 0.1667, 1.0, 0.5108], ["Si", 0.3333, 0.3333, 0.5108], ["Si", 0.5, 0.6667, 0.5108], ["Si", 0.5, 0.1667, 0.5108], ["Si", 0.6667, 0.5, 0.5108], ["Si", 0.8333, 0.8333, 0.5108], ["Si", 0.6667, 1.0, 0.5108], ["Si", 0.8333, 0.3333, 0.5108], ["Si", 0.0, 0.6667, 0.5108], ["Si", 0.0, 0.1667, 0.5108], ["C", 0.1667, 0.6667, 0.4964], ["C", 0.3333, 0.0, 0.4964], ["C", 0.1667, 0.1667, 0.4964], ["C", 0.3333, 0.5, 0.4964], ["C", 0.5, 0.8333, 0.4964], ["C", 0.5, 0.3333, 0.4964], ["C", 0.6667, 0.6667, 0.4964], ["C", 0.8333, 0.0, 0.4964], ["C", 0.6667, 0.1667, 0.4964], ["C", 0.8333, 0.5, 0.4964], ["C", 0.0, 0.8333, 0.4964], ["C", 0.0, 0.3333, 0.4964], ["Si", 0.1667, 0.6667, 0.4533], ["Si", 0.3333, 0.0, 0.4533], ["Si", 0.1667, 0.1667, 0.4533], ["Si", 0.3333, 0.5, 0.4533], ["Si", 0.5, 0.8333, 0.4533], ["Si", 0.5, 0.3333, 0.4533], ["Si", 0.6667, 0.6667, 0.4533], ["Si", 0.8333, 0.0, 0.4533], ["Si", 0.6667, 0.1667, 0.4533], ["Si", 0.8333, 0.5, 0.4533], ["Si", 0.0, 0.8333, 0.4533], ["Si", 0.0, 0.3333, 0.4533], ["C", 1.0, 0.5, 0.4391], ["C", 0.1667, 0.8333, 0.4391], ["C", 0.0, 0.0, 0.4391], ["C", 0.1667, 0.3333, 0.4391], ["C", 0.3333, 0.6667, 0.4391], ["C", 0.3333, 0.1667, 0.4391], ["C", 0.5, 0.5, 0.4391], ["C", 0.6667, 0.8333, 0.4391], ["C", 0.5, 1.0, 0.4391], ["C", 0.6667, 0.3333, 0.4391], ["C", 0.8333, 0.6667, 0.4391], ["C", 0.8333, 0.1667, 0.4391], ["Si", 1.0, 0.5, 0.3958], ["Si", 0.1667, 0.8333, 0.3958], ["Si", 0.0, 0.0, 0.3958], ["Si", 0.1667, 0.3333, 0.3958], ["Si", 0.3333, 0.6667, 0.3958], ["Si", 0.3333, 0.1667, 0.3958], ["Si", 0.5, 0.5, 0.3958], ["Si", 0.6667, 0.8333, 0.3958], ["Si", 0.5, 1.0, 0.3958], ["Si", 0.6667, 0.3333, 0.3958], ["Si", 0.8333, 0.6667, 0.3958], ["Si", 0.8333, 0.1667, 0.3958], ["C", 0.1667, 0.6667, 0.3814], ["C", 0.3333, 0.0, 0.3814], ["C", 0.1667, 0.1667, 0.3814], ["C", 0.3333, 0.5, 0.3814], ["C", 0.5, 0.8333, 0.3814], ["C", 0.5, 0.3333, 0.3814], ["C", 0.6667, 0.6667, 0.3814], ["C", 0.8333, 0.0, 0.3814], ["C", 0.6667, 0.1667, 0.3814], ["C", 0.8333, 0.5, 0.3814], ["C", 0.0, 0.8333, 0.3814], ["C", 0.0, 0.3333, 0.3814], ["H", 0.1667, 0.6667, 0.357], ["H", 0.3333, 0.0, 0.357], ["H", 0.1667, 0.1667, 0.357], ["H", 0.3333, 0.5, 0.357], ["H", 0.5, 0.8333, 0.357], ["H", 0.5, 0.3333, 0.357], ["H", 0.6667, 0.6667, 0.357], ["H", 0.8333, 0.0, 0.357], ["H", 0.6667, 0.1667, 0.357], ["H", 0.8333, 0.5, 0.357], ["H", 0.0, 0.8333, 0.357], ["H", 0.0, 0.3333, 0.357], ["Si", 0.0045, 0.5041, 0.9999], ["Si", 0.1704, 0.8383, 0.0001], ["Si", 0.9983, 0.9977, 0.9994], ["Si", 0.1653, 0.3316, 0.0015], ["Si", 0.3323, 0.6658, 0.9989], ["Si", 0.336, 0.1721, 0.0006], ["Si", 0.4986, 0.5019, 0.002], ["Si", 0.6684, 0.8325, 0.9989], ["Si", 0.5021, 0.0052, 0.9979], ["Si", 0.6689, 0.3383, 0.0003], ["Si", 0.8373, 0.6675, 0.001], ["Si", 0.8345, 0.1682, 0.9989], ["C", 0.1698, 0.6712, 0.0142], ["C", 0.3364, 0.0041, 0.0138], ["C", 0.1659, 0.165, 0.0142], ["C", 0.3317, 0.5006, 0.0149], ["C", 0.5009, 0.8354, 0.0118], ["C", 0.5019, 0.3365, 0.015], ["C", 0.6683, 0.6673, 0.0145], ["C", 0.8333, 0.0008, 0.0138], ["C", 0.6681, 0.1694, 0.0133], ["C", 0.8363, 0.5012, 0.0144], ["C", 0.0029, 0.8353, 0.0145], ["C", 0.0002, 0.3348, 0.0142], ["Si", 0.1673, 0.6676, 0.0573], ["Si", 0.334, 0.0005, 0.0572], ["Si", 0.1661, 0.1657, 0.0575], ["Si", 0.3327, 0.5002, 0.0578], ["Si", 0.5001, 0.8339, 0.0564], ["Si", 0.5003, 0.3336, 0.0578], ["Si", 0.6671, 0.6669, 0.0575], ["Si", 0.8331, 1.0, 0.057], ["Si", 0.6668, 0.1668, 0.0569], ["Si", 0.8339, 0.4999, 0.0575], ["Si", 0.0007, 0.8338, 0.0575], ["Si", 0.9996, 0.3335, 0.0573], ["C", 0.1667, 0.5, 0.0718], ["C", 0.3333, 0.8333, 0.0718], ["C", 0.1667, 1.0, 0.0718], ["C", 0.3333, 0.3333, 0.0718], ["C", 0.5, 0.6667, 0.0718], ["C", 0.5, 0.1667, 0.0718], ["C", 0.6667, 0.5, 0.0718], ["C", 0.8333, 0.8333, 0.0718], ["C", 0.6667, 1.0, 0.0718], ["C", 0.8333, 0.3333, 0.0718], ["C", 0.0, 0.6667, 0.0718], ["C", 0.0, 0.1667, 0.0718], ["Si", 0.1667, 0.5, 0.115], ["Si", 0.3333, 0.8333, 0.115], ["Si", 0.1667, 1.0, 0.115], ["Si", 0.3333, 0.3333, 0.115], ["Si", 0.5, 0.6667, 0.115], ["Si", 0.5, 0.1667, 0.115], ["Si", 0.6667, 0.5, 0.115], ["Si", 0.8333, 0.8333, 0.115], ["Si", 0.6667, 1.0, 0.115], ["Si", 0.8333, 0.3333, 0.115], ["Si", 0.0, 0.6667, 0.115], ["Si", 0.0, 0.1667, 0.115], ["C", 0.1667, 0.6667, 0.1294], ["C", 0.3333, 0.0, 0.1294], ["C", 0.1667, 0.1667, 0.1294], ["C", 0.3333, 0.5, 0.1294], ["C", 0.5, 0.8333, 0.1294], ["C", 0.5, 0.3333, 0.1294], ["C", 0.6667, 0.6667, 0.1294], ["C", 0.8333, 0.0, 0.1294], ["C", 0.6667, 0.1667, 0.1294], ["C", 0.8333, 0.5, 0.1294], ["C", 0.0, 0.8333, 0.1294], ["C", 0.0, 0.3333, 0.1294], ["Si", 0.1667, 0.6667, 0.1725], ["Si", 0.3333, 0.0, 0.1725], ["Si", 0.1667, 0.1667, 0.1725], ["Si", 0.3333, 0.5, 0.1725], ["Si", 0.5, 0.8333, 0.1725], ["Si", 0.5, 0.3333, 0.1725], ["Si", 0.6667, 0.6667, 0.1725], ["Si", 0.8333, 0.0, 0.1725], ["Si", 0.6667, 0.1667, 0.1725], ["Si", 0.8333, 0.5, 0.1725], ["Si", 0.0, 0.8333, 0.1725], ["Si", 0.0, 0.3333, 0.1725], ["C", 1.0, 0.5, 0.1868], ["C", 0.1667, 0.8333, 0.1868], ["C", 0.0, 0.0, 0.1868], ["C", 0.1667, 0.3333, 0.1868], ["C", 0.3333, 0.6667, 0.1868], ["C", 0.3333, 0.1667, 0.1868], ["C", 0.5, 0.5, 0.1868], ["C", 0.6667, 0.8333, 0.1868], ["C", 0.5, 1.0, 0.1868], ["C", 0.6667, 0.3333, 0.1868], ["C", 0.8333, 0.6667, 0.1868], ["C", 0.8333, 0.1667, 0.1868], ["Si", 1.0, 0.5, 0.23], ["Si", 0.1667, 0.8333, 0.23], ["Si", 0.0, 0.0, 0.23], ["Si", 0.1667, 0.3333, 0.23], ["Si", 0.3333, 0.6667, 0.23], ["Si", 0.3333, 0.1667, 0.23], ["Si", 0.5, 0.5, 0.23], ["Si", 0.6667, 0.8333, 0.23], ["Si", 0.5, 1.0, 0.23], ["Si", 0.6667, 0.3333, 0.23], ["Si", 0.8333, 0.6667, 0.23], ["Si", 0.8333, 0.1667, 0.23], ["C", 0.1667, 0.6667, 0.2444], ["C", 0.3333, 0.0, 0.2444], ["C", 0.1667, 0.1667, 0.2444], ["C", 0.3333, 0.5, 0.2444], ["C", 0.5, 0.8333, 0.2444], ["C", 0.5, 0.3333, 0.2444], ["C", 0.6667, 0.6667, 0.2444], ["C", 0.8333, 0.0, 0.2444], ["C", 0.6667, 0.1667, 0.2444], ["C", 0.8333, 0.5, 0.2444], ["C", 0.0, 0.8333, 0.2444], ["C", 0.0, 0.3333, 0.2444], ["H", 0.1667, 0.6667, 0.2688], ["H", 0.3333, 0.0, 0.2688], ["H", 0.1667, 0.1667, 0.2688], ["H", 0.3333, 0.5, 0.2688], ["H", 0.5, 0.8333, 0.2688], ["H", 0.5, 0.3333, 0.2688], ["H", 0.6667, 0.6667, 0.2688], ["H", 0.8333, 0.0, 0.2688], ["H", 0.6667, 0.1667, 0.2688], ["H", 0.8333, 0.5, 0.2688], ["H", 0.0, 0.8333, 0.2688], ["H", 0.0, 0.3333, 0.2688], ["O", 0.8659, 0.9805, 0.9059], ["O", 0.0877, 0.5336, 0.8429], ["O", 0.8292, 0.1631, 0.6622], ["Zr", 0.2634, 0.4756, 0.9327], ["O", 0.4623, 0.6491, 0.7222], ["O", 0.7532, 0.8773, 0.8391], ["O", 0.6658, 0.3464, 0.9625], ["Zr", 0.509, 0.3412, 0.69], ["O", 0.9784, 0.4776, 0.6645], ["O", 0.0753, 0.3593, 0.7888], ["O", 0.0063, 0.6382, 0.7233], ["O", 0.9312, 0.7241, 0.8449], ["Zr", 0.059, 0.1911, 0.8144], ["O", 0.9246, 0.5101, 0.905], ["O", 0.183, 0.851, 0.9617], ["O", 0.275, 0.1716, 0.7885], ["O", 0.8403, 0.6708, 0.6635], ["O", 0.3446, 0.6594, 0.6643], ["O", 0.4817, 0.4864, 0.6639], ["Zr", 0.6096, 0.6198, 0.7464], ["O", 0.9856, 0.9872, 0.9617], ["Zr", 0.8997, 0.8391, 0.8102], ["Zr", 0.6121, 0.2374, 0.8644], ["O", 0.6279, 0.9949, 0.7205], ["O", 0.3756, 0.6015, 0.8531], ["Zr", 0.2386, 0.9725, 0.8025], ["Mg", 0.311, 0.4879, 0.6931], ["O", 0.786, 0.42, 0.8545], ["O", 0.2063, 0.5969, 0.9027], ["Mg", 0.3922, 0.4287, 0.8659], ["Zr", 0.4587, 0.3493, 0.8111], ["O", 0.0571, 0.829, 0.7863], ["Zr", 0.5709, 0.0189, 0.8007], ["O", 0.0879, 0.016, 0.8344], ["Mg", 0.3659, 0.2252, 0.7482], ["O", 0.2576, 0.8566, 0.9025], ["Zr", 0.1417, 0.1149, 0.6962], ["O", 0.3875, 0.4178, 0.9092], ["Mg", 0.688, 0.1919, 0.9387], ["O", 0.6272, 0.0768, 0.8446], ["O", 0.5734, 0.2327, 0.8048], ["Zr", 0.7561, 0.0175, 0.8736], ["Zr", 0.6977, 0.3241, 0.7626], ["O", 0.5025, 0.026, 0.96], ["Zr", 0.1213, 0.9215, 0.8746], ["O", 0.424, 0.5778, 0.7858], ["Zr", 0.9613, 0.3053, 0.6925], ["O", 0.7352, 0.1542, 0.7724], ["O", 0.3277, 0.1729, 0.6636], ["Zr", 0.7919, 0.0097, 0.7467], ["O", 0.4331, 0.8098, 0.8232], ["O", 0.0203, 0.5211, 0.9628], ["O", 0.2605, 0.3499, 0.8288], ["Mg", 0.3972, 0.7372, 0.7563], ["O", 0.1496, 0.3195, 0.6653], ["O", 0.4431, 0.2626, 0.8541], ["O", 0.876, 0.4844, 0.7818], ["Zr", 0.5117, 0.8314, 0.6898], ["Zr", 0.235, 0.5318, 0.8121], ["Mg", 0.8305, 0.6005, 0.881], ["O", 0.3249, 0.3173, 0.7142], ["O", 0.9702, 0.14, 0.7179], ["Zr", 0.8209, 0.8052, 0.9348], ["O", 0.2091, 0.6479, 0.7779], ["O", 0.1384, 0.455, 0.7187], ["O", 0.771, 0.2046, 0.8949], ["O", 0.397, 0.979, 0.7751], ["Zr", 0.5536, 0.4137, 0.9327], ["O", 0.3462, 0.1834, 0.9628], ["Zr", 0.9816, 0.3879, 0.8802], ["O", 0.4925, 0.9781, 0.6639], ["Zr", 0.5641, 0.7115, 0.8197], ["O", 0.2774, 0.0473, 0.7215], ["O", 0.0202, 0.9088, 0.7105], ["O", 0.6718, 0.8308, 0.6633], ["Zr", 0.3377, 0.0372, 0.9329], ["Mg", 0.8403, 0.8313, 0.6863], ["O", 0.6892, 0.5949, 0.9107], ["O", 0.5302, 0.2142, 0.9109], ["O", 0.1581, 0.3192, 0.9639], ["Mg", 0.9286, 0.5537, 0.8235], ["O", 0.341, 0.8204, 0.7199], ["Mg", 0.8449, 0.5256, 0.6911], ["O", 0.9818, 0.7788, 0.907], ["O", 0.5452, 0.8745, 0.887], ["O", 0.9976, 0.0068, 0.6611], ["O", 0.5496, 0.4119, 0.7688], ["O", 0.2135, 0.0773, 0.9037], ["Zr", 0.086, 0.6701, 0.9296], ["O", 0.7511, 0.8201, 0.7284], ["O", 0.9404, 0.1992, 0.8491], ["O", 0.5653, 0.5325, 0.8365], ["Zr", 0.353, 0.774, 0.8694], ["O", 0.6671, 0.3461, 0.6635], ["O", 0.4853, 0.4975, 0.9644], ["Zr", 0.0426, 0.5088, 0.751], ["O", 0.3189, 0.6464, 0.9616], ["O", 0.6025, 0.8671, 0.7776], ["Mg", 0.4592, 0.0286, 0.7285], ["O", 0.6792, 0.8199, 0.9617], ["O", 0.6691, 0.52, 0.7151], ["Mg", 0.9885, 0.152, 0.9378], ["O", 0.0778, 0.3186, 0.9086], ["O", 0.5458, 0.2361, 0.7279], ["O", 0.7205, 0.7006, 0.7884], ["O", 0.9248, 0.025, 0.7859], ["O", 0.1657, 0.8325, 0.6629], ["O", 0.2657, 0.9032, 0.8448], ["Zr", 0.1558, 0.8293, 0.7072], ["O", 0.849, 0.3532, 0.7251], ["O", 0.8501, 0.674, 0.9638], ["O", 0.835, 0.1693, 0.9615]]}, "definitions": "The barrier for holes is the channel's valence edge less the insulator's, and that for electrons is the insulator's conduction edge less the channel's. By our own rule, the glass's valence edge passes over one filled level for every 20 anions, which in oxides usually puts it 0.2 to 0.7 eV under the highest, and with nitrogen can put it further. Its conduction edge passes over up to as many empty levels that are spread over fewer than ten atoms.", "run_times": ["r²SCAN and HSE06 on the channel's crystal (8 atoms): 8 s on 16 vCPUs (Intel Xeon).", "melt, quench and vibrations of the glass with PET-MAD, 6 runs (108 atoms): 1,157 to 1,258 s each on 4 vCPUs (Intel Xeon).", "r²SCAN relaxation of the glass in the DFT code, 6 runs (108 atoms): 94 to 515 s each on 16 vCPUs (AMD EPYC, Intel Xeon).", "levels of the glass in the DFT code, once with HSE06 and twice with dielectric-dependent PBE0, 6 runs (108 atoms): 250 to 481 s each on 16 vCPUs (AMD EPYC).", "melt and quench of the insulator on the channel with PET-MAD, 10 runs (280 atoms): 632 to 1,877 s each on 16 vCPUs (AMD EPYC, Intel Xeon).", "r²SCAN relaxation of the stack in the DFT code, 10 runs (376 atoms): 176 to 537 s each on 16 vCPUs (AMD EPYC, Intel Xeon)."]}